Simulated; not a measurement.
{"formula": "NbIr3", "space_group": "Pm-3m", "property": "lattice thermal conductivity", "of": {"temperature_K": 300}, "method": {"name": "the phonons' Boltzmann equation with three-phonon, four-phonon and isotope scattering but none by electrons, and wave-like tunnelling between branches, on forces from r²SCAN", "program": "The DFT code, phono3py 4.13 and FourPhonon 1.3, with our own scripts for the force constants", "known_error": "In our test on six metals, against the lattice's part in published calculations that have the electrons' scattering, three came within 15% and three were about 2 to 4 times too high, and four carbides and nitrides that we checked for their high values were 4 to 9 times too high."}, "notes": ["The conductivity is a mean over directions, for the perfect lattice as it is at 0 K, whether or not that survives to this temperature.", "The force constants were fitted to the forces in 72 randomly displaced supercells, without the long-range forces of Born charges, which need a gap.", "In r²SCAN the crystal has no gap, or one of under 0.1 eV. Heat that electrons carry, which is most of a good metal's, is left out, and so is their scattering of phonons. In our test, InAs, InSb and black phosphorus, whose calculated gaps are under 0.1 eV, came within 13% of their measured conductivities. Cu, TiC and θ-TaN came within 15% of the lattice's part in published calculations that have that scattering, but W was 4 times as high. Al was about 2 to 3.5 times as high as published even without it.", "The strongest bonds set the cubic forces' share, which says little of a loosely held atom.", "The carriers' medians are weighted by the heat that each mode carries, and that of the free path needn't be the product of the other two. These medians follow whichever modes still carry the heat, so more scattering can raise them.", "Branches are counted from the lowest at each wavevector.", "The phonons' mesh has 3,375 wavevectors, and a listed mode's share of the heat is that of all its equivalent wavevectors together. The modes nearest Γ also stand for the longer waves that the mesh misses, so their shares, and those of the lowest frequencies, depend on the mesh. The four-phonon rates are sampled at random, so the lifetime and share of a mode that is scattered mostly that way can be far off.", "The grains' walls are taken to scatter every phonon.", "The heat capacity and the diffusivity too are the vibrations' alone.", "The supercells' electrons are smeared by 0.2 eV, which weakens any anomaly that comes from the Fermi surface.", "Wavevectors q are in the reciprocal axes of the conventional cell.", "The values leave out spin–orbit coupling.", "The remaining notes are on the crystal's structure and ground state.", "A real form can lie above another if it is made at high pressure or temperature. DFT can also misrank two forms, as r²SCAN puts rutile above anatase, and hcp Co above bcc."], "caution": "Some of these results are doubtful; see the notes after them.", "values": {"conductivity_W_per_m_K": 31, "isotopically_pure_conductivity_W_per_m_K": 32, "conductivity_in_100_nm_grains_W_per_m_K": 20, "lattice_thermal_diffusivity_mm2_per_s": 12, "isochoric_heat_capacity_MJ_per_m3_K": 2.66, "heat_carriers": {"median_free_path_nm": 43, "median_speed_km_per_s": 1.9, "median_lifetime_ps": 26, "percent_of_heat_capacity_that_carries_half_the_heat": 11}, "frequency_below_which_heat_is_carried_cm-1": {"50%": 123, "90%": 165}, "percent_of_heat_by_frequency_cm-1": {"0 to 40": 6, "40 to 60": 4, "60 to 80": 6, "80 to 100": 11, "100 to 120": 19, "120 to 140": 23, "140 to 160": 18, "160 to 180": 5, "180 to 200": 5, "over 200": 3}, "percent_of_heat_by_branch": {"1": 14, "2": 17, "3": 25, "4": 8, "5": 6, "6": 8, "7 to 12": 21}, "modes_that_carry_the_most_heat": [{"branch": 3, "at": "q = (1/15, 0, 0)", "equivalent_wavevectors": 6, "frequency_cm-1": 30, "speed_km_per_s": 5.2, "lifetime_ps": 130, "percent_of_heat": 2.7}, {"branch": 3, "at": "q = (1/5, 2/15, 1/15)", "equivalent_wavevectors": 48, "frequency_cm-1": 110, "speed_km_per_s": 4.0, "lifetime_ps": 41, "percent_of_heat": 2.4}, {"branch": 3, "at": "q = (4/15, 2/15, 1/15)", "equivalent_wavevectors": 48, "frequency_cm-1": 126, "speed_km_per_s": 3.0, "lifetime_ps": 37, "percent_of_heat": 1.3}, {"branch": 3, "at": "q = (1/5, 2/15, 2/15)", "equivalent_wavevectors": 24, "frequency_cm-1": 121, "speed_km_per_s": 3.7, "lifetime_ps": 48, "percent_of_heat": 1.2}, {"branch": 1, "at": "q = (1/15, 1/15, 0)", "equivalent_wavevectors": 12, "frequency_cm-1": 24, "speed_km_per_s": 2.9, "lifetime_ps": 110, "percent_of_heat": 1.2}, {"branch": 3, "at": "q = (4/15, 1/15, 0)", "equivalent_wavevectors": 24, "frequency_cm-1": 115, "speed_km_per_s": 3.8, "lifetime_ps": 42, "percent_of_heat": 1.1}, {"branch": 3, "at": "q = (2/15, 1/15, 1/15)", "equivalent_wavevectors": 24, "frequency_cm-1": 77, "speed_km_per_s": 5.1, "lifetime_ps": 19, "percent_of_heat": 1.1}, {"branch": 3, "at": "q = (2/15, 2/15, 1/15)", "equivalent_wavevectors": 24, "frequency_cm-1": 93, "speed_km_per_s": 4.7, "lifetime_ps": 26, "percent_of_heat": 1.1}], "heat_capacity_weighted_anharmonic_linewidth_percent_of_frequency": 0.25, "cubic_forces_at_classical_thermal_displacements_percent_of_harmonic": 12, "four_phonon_percent_of_heat_carrying_phonons_scattering": 23, "tunnelling_percent_of_conductivity": 0}, "structure": {"cell": {"a": 3.899}, "sites": [["Nb", "1a", 0, 0, 0], ["Ir", "3c", 0, 0.5, 0.5]], "relaxed_in": "r²SCAN", "starting_structure": "a measured one from the Crystallography Open Database"}, "ground_state": {"method": "r²SCAN", "program": "dft", "energy_above_hull_meV_per_atom": 9, "magnetic_order": "none"}, "notes_on_the_results": {"notes": ["Its phonons live so long that scattering by electrons, which is left out, may well dominate. So the conductivity may be several times too high, and fall too fast with temperature.", "The conductivity would be 45% higher without four-phonon scattering, and 7% lower in the relaxation-time approximation.", "Our own correction for the longest sound waves, which phono3py's mesh samples poorly, gives 3% of the conductivity.", "A separate calculation of its harmonic spectrum, by frozen waves, found no imaginary mode at its own wavevectors.", "The remaining notes are on the crystal's structure and ground state.", "The crystal lies 9 meV per atom above another structure of this formula, one built by analogy with a form of NbRh₃, in space group P6_3/mmc."]}, "run_times": {"this_property": ["Drawing of randomly displaced supercells: 1 s on 4 vCPUs (AMD EPYC).", "r²SCAN single point, 70 runs: from 9 s (20 atoms, 60 k-points) to 87 s (32 atoms, 80 k-points) on 16 vCPUs, summing to 27 min.", "r²SCAN single point, 6 runs (16 atoms): from 47 s to 59 s (both of those: 75 k-points) on 4 vCPUs (AMD EPYC), summing to 5.4 min.", "phono3py and FourPhonon, phonon Boltzmann transport with three-phonon scattering and randomly sampled four-phonon processes, after a fit of force constants to given forces (4 atoms, 3,375 three-phonon q-points): 77 s on 16 vCPUs (Intel Xeon).", "Together these used 8.0 vCPU-hours."]}}